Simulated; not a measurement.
{"formula": "SbOF", "space_group": "Pnma", "property": "point defect", "of": {"defect": "Cl on O's site"}, "method": {"name": "r²SCAN+rVV10 supercell at one k-point, searched from several starting structures in PBEsol, relaxed in VASP, given its energies by single points in our DFT code, corrected for its size, and set against HSE06's band edges", "program": "VASP 6.6.1 for the supercells' structures, with our DFT code for their energies, our DFT code for the band edges and the permittivity, and pydefect 0.10.1 for the correction", "known_error": "Twenty donors' levels were 0.15 eV from measured ones on average, but the seven deeper than 0.1 eV were 0.4 off and the worst 1.4; formation energies were 0.5 eV off for Schottky and Frenkel pairs, nearly all in halides, and a like calculation of neutral oxygen vacancies was 0.8 eV off. All those tests but the oxygen vacancies' had VASP's energies for the supercells, and not our DFT code's. The cells weren't relaxed again in our DFT code, which would usually change the energies only slightly. A capture's relaxation and emission peak are more sensitive to that."}, "notes": ["Charges from +1 to −1 were calculated, in a supercell of 48 atoms whose images lie 9.8 Å apart. There, at one mean-value k-point, away from Γ, VASP relaxed nine defect structures with PBEsol, and then, with r²SCAN+rVV10, the best at each charge that the defect held. A relaxation stops, often at its first step in the second functional, once it is predicted to gain under 4 meV more in the first or 8 meV in the second, and that gain is counted. One that runs out of steps may have up to 50 meV left. The size correction (after Kumagai and Oba) uses a static permittivity of 7 to 44 by axis.", "The remaining notes are on the crystal's structure and ground state.", "The gap in r²SCAN+rVV10 is typically 20 to 30% too narrow, by our tests."], "caution": "Some of these results are doubtful; see the notes after them.", "structure": {"cell": {"a": 8.861, "b": 4.074, "c": 5.36}, "sites": [["Sb", "4c", 0.0718, 0.25, 0.2188], ["O", "4c", 0.4426, 0.25, 0.5891], ["F", "4c", 0.2666, 0.25, 0.0428]], "relaxed_in": "r²SCAN+rVV10", "starting_structure": "a measured one from the Crystallography Open Database"}, "values": {"host_band_gap_eV": 4.18, "stable_charges": [1, -1], "further_charges_may_be_stable": true, "transition_levels": [{"charges": "+1/-1", "above_valence_band_eV": 2.98, "below_conduction_band_eV": 1.21}], "formation_energy_with_fermi_level_at_valence_band_top_eV": {"+1": -0.52, "0": 2.48, "-1": 5.44}, "formation_energy_with_fermi_level_in_mid_gap_eV": 1.58, "growth_for_these_energies": {"favours_the_defect": "most", "chemical_potentials_from_elements_at_0_K_eV": {"Cl": -1.58, "O": -2.46}, "in_equilibrium_with": ["elemental Sb", "solid Sb₃O₂F₅ from the Materials Project", "solid Sb₄O₅Cl₂ from the Materials Project"]}, "capture_of_a_carrier": {"charge_before": -1, "captures": "hole", "zero_phonon_line_eV": 2.97, "relaxation_energy_eV": 0.94, "mean_phonon_energy_meV": 37, "huang_rhys_factor": null, "classical_barrier_to_nonradiative_capture_eV": null, "emission_peak_if_radiative_eV": 2.02, "emission_width_at_300_K_eV": 0.56}}, "ground_state": {"method": "r²SCAN+rVV10", "program": "our DFT code", "energy_above_hull_meV_per_atom": 0, "magnetic_order": "none"}, "notes_on_the_results": {"notes": ["Aligned by the mean electrostatic potential, HSE06's valence-band top lies 0.38 eV below r²SCAN+rVV10's, and its conduction-band bottom 0.31 eV above r²SCAN+rVV10's, whose gap is 3.50 eV with the supercell's settings. These values leave out spin–orbit coupling, which narrows the ground state's gap by 0.03 eV. Unless it is said below, a deep level stays put while those edges move, so its depth changes by that edge's shift.", "The formation energies and levels are from single points in our DFT code with r²SCAN+rVV10, at the same k-point, on the structures that VASP relaxed: the perfect cell's and the defect's at charges of +1, 0 and −1. The elements' energies are our DFT code's too, as the chemical potentials are. The structures, the spins, the orbitals that decide which states count and the relaxation that follows a capture are VASP's. So are r²SCAN's own gap and band edges above, and the energy by which the perfect crystal traps a carrier, which therefore compares only roughly with the energies here.", "The level (+1/−1) takes more than one electron at once, but there the charge 0 lies 0.01 eV higher, so near that a negative U isn't shown.", "At a charge of +1, it has 4 Sb at 2.70 to 3.01 Å, 4 F at 2.80 to 3.13 Å and 2 O at 2.85 Å, where O had 3 Sb at 2.01 to 2.16 Å, 2 O at 2.47 Å and 4 F at 2.77 to 3.32 Å, and lies 1.1 Å off the site. At a charge of −1, it has 4 Sb at 2.78 to 2.86 Å, 4 F at 2.83 to 3.03 Å and 2 O at 3.11 Å, where O had 3 Sb at 2.01 to 2.16 Å, 2 O at 2.47 Å and 3 F at 2.77 to 2.89 Å, and lies 1.4 Å off the site, and 3 F atoms have moved 0.8 Å away from the defect's site.", "At a charge of −1 the defect can capture a hole from the valence-band top, which frees 2.97 eV. The atoms then move, and give 0.94 eV to phonons, so the emission peaks at 2.02 eV. Of that relaxation, 0.39 eV is the correction for the cell's size, mostly for the ions' polarisation beyond it. The motion and its forces are only those within the cell. By the forces that set off that motion, the phonons' mean energy is 37 meV. That makes the band 0.44 eV wide at half its height in the cold, and 0.56 eV at 300 K. The classical barrier to capture and the Huang–Rhys factor are too sensitive to the small forces that were left on the initial structure to be given. Any error in HSE06's gap passes into these energies. This capture is at the level (0/−1), 2.97 eV above the valence-band top and 1.22 eV below the conduction-band bottom. That isn't among the levels above, since the state at a charge of 0 misses being stable by 0.01 eV where it comes nearest. In that state, with one unpaired electron and 57% of the atoms' spin on one Sb, it has 4 Sb at 2.74 to 2.95 Å, 4 F at 2.81 to 3.12 Å and 2 O at 3.05 Å, where O had 3 Sb at 2.01 to 2.16 Å, 2 O at 2.47 Å and 3 F at 2.77 to 2.89 Å, and lies 1.2 Å off the site, and 3 F atoms have moved 0.6 to 0.7 Å away from the defect's site. Stiff modes rule the phonons' mean energy, so a Huang–Rhys factor made from it would be a lower bound. The hole is taken from its band's edge, though by this method it first traps itself in this crystal, by perhaps 0.21 eV, which would lower the zero-phonon line by as much. In our tests in GaN, this method's emission peaks were 0.15 to 0.9 eV too low.", "At a charge of −1 at least one starting structure didn't settle, or rearranged the whole cell, and is left out.", "Cl₂, F₂ and O₂ are taken as no richer than at 1000 K and 1 bar, and all else is at 0 K. With the Fermi level less than 0.52 eV above the valence-band top its energy is below zero, so it would form until it had pushed the Fermi level back.", "Only the nearest neighbours are listed, so longer bonds may be left out. HSE06 often makes so wide a gap too narrow, by a few tenths of an eV or, in the widest, by over 2 eV, so levels may lie further from one edge or both than is given, and one just inside the true gap may be missed. The edges' error also passes into the formation energies of charged states, and of those with a shallow or localised carrier."]}, "run_times": {"this_property": ["Our DFT code, r²SCAN single point, 2 runs (12 atoms): 7 s (48 k-points) and 9 s (180 k-points) on 4 vCPUs (AMD EPYC).", "Our DFT code, r²SCAN single point with band energies, 4 runs (12 atoms): from 9 s (48 k-points, bands at 6 k-points) to 19 s (48 k-points, bands at 84 k-points) on 4 vCPUs (AMD EPYC), summing to 52 s.", "Our DFT code, HSE06 single point with band energies (12 atoms, 32 k-points, bands at 3 k-points): 36 s on 16 vCPUs (AMD EPYC).", "Our DFT code, r²SCAN DFPT Γ-point phonons, permittivity and Born charges with their ground state (12 atoms, 48 k-points, further k-points of its own for the field's response): 24 s on 16 vCPUs (AMD EPYC).", "pydefect, finite-size charge corrections, 11 runs: 2 to 3 s each on 4 vCPUs, summing to 24 s.", "Our DFT code, r²SCAN+rVV10 single point, 4 runs (48 atoms, 1 k-point): from 11 s to 46 s (spin-polarised) on 4 vCPUs (Intel Xeon), summing to 1.8 min.", "Our DFT code, r²SCAN+rVV10 single point with band energies (12 atoms, 108 k-points, bands at 4 k-points): 8 s on 4 vCPUs (Intel Xeon).", "Its runs, timed or not, include those on the perfect crystal, and any on an element, but not those behind its hull of competing phases."]}}